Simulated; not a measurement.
{"formula": "HfTi3N4", "space_group": "Cmmm", "property": "phonon-limited electrical resistivity", "method": {"name": "Harmonic phonons and their coupling to the electrons by linear response in r²SCAN, without spin–orbit coupling, and then the Boltzmann equation, whose result our own script scales to the converged plasma energy", "program": "dft", "known_error": "In our tests it gave 0.35 to 1.6 times the measured resistivities of 37 compounds, and typically 0.85 times."}, "notes": ["Hf and Ti are ordered here on sites with like surroundings, over which a real sample may mix them at random. The resistivity is the ordered model's. Scattering by disorder is left out, and can far outweigh the phonons', so the disordered alloy's may be many times higher.", "The mesh of phonons stands for a supercell 12 Å wide. The electrons' smearing of 0.4 eV, with which the phonons were calculated, can hide a weak charge-density wave. For the sums over the Fermi surface, the phonons and their coupling were interpolated onto a much denser mesh.", "The resistivity that is given without an axis is the inverse of the conductivity's mean over directions, the mean free path is a mean too, and the plasma energy a root mean square.", "In our tests on 20 superconductors, λ in r²SCAN was typically 1.5 times the value inferred from experiment."], "values": {"resistivity_300K_microohm_cm": 22, "resistivity_by_axis_300K_microohm_cm": {"a": 24, "b": 22, "c": 22}, "resistivity_rise_300K_percent_per_K": 0.42, "resistivity_77K_microohm_cm": 2.2, "resistivity_of_8nm_wire_along_best_of_three_axes_300K_microohm_cm": 26, "current_weighted_mean_free_path_300K_nm": 3.3, "drude_lifetime_300K_fs": 4.5, "electronic_thermal_conductivity_by_wiedemann_franz_300K_W_per_m_K": 33, "plasma_energy_eV": 7.0, "plasma_energy_by_axis_eV": {"a": 6.8, "b": 7.0, "c": 7.1}, "root_mean_square_fermi_speed_1e6_m_per_s": 0.68, "states_of_both_spins_at_fermi_level_per_eV_per_atom": 0.41, "electron_phonon_coupling_lambda": 0.82, "transport_electron_phonon_coupling": 1.07, "phonon_energy_below_which_half_of_the_transport_coupling_lies_meV": 26, "phonon_energy_below_which_half_of_the_resistivity_at_77K_lies_meV": 20}, "structure": {"cell": {"a": 6.098, "b": 8.631, "c": 3.06}, "sites": [["Hf", "2a", 0, 0, 0], ["Ti", "2b", 0.5, 0, 0], ["Ti", "4f", 0.25, 0.25, 0.5], ["N", "4h", 0.2571, 0, 0.5], ["N", "4i", 0, 0.2537, 0]], "relaxed_in": "r²SCAN", "starting_structure": "a calculated one from the Alexandria database"}, "ground_state": {"method": "r²SCAN", "program": "dft", "energy_above_hull_meV_per_atom": 31, "magnetic_order": "none"}, "notes_on_the_results": {"notes": ["In μΩ cm, the resistivity is 1207 times the transport coupling, λ_tr, over the square of the plasma energy in eV, times 0.87 for how fully 300 K excites the phonons, and times 0.97 for the rest: the current favours the states that scatter least, and the bands change within kT of the Fermi level. The rise with temperature and the value at 77 K are by Ziman's formula, which at 77 K lay 10 to 80% above the full Boltzmann equation in our tests.", "The wire is a square one along b, the best of three directions at right angles, whose walls scatter every electron diffusely. Wires in other directions may differ: in our two tests on cubic metals, they gave up to 7% more in NiAl, and about twice as much in ReO₃.", "The mean free path isn't scaled to the converged plasma energy, and its convergence with the mesh for the Fermi surface wasn't checked. With an eighth of the points on the mesh for the Fermi surface, the resistivity comes out 2% lower, and changes by up to 3% along single directions, and the wire's differs by 2%. The full mesh's density of states is within 3% of the converged one. The phonons' own mesh wasn't refined."]}, "run_times": {"this_property": ["r²SCAN single point, 2 runs (8 atoms): 3 s (120 k-points) and 17 s (1,024 k-points) on 4 vCPUs (AMD EPYC).", "r²SCAN relaxation (8 atoms, 432 k-points, 3 steps): 9 s on 4 vCPUs (Intel Xeon 6975P-C).", "r²SCAN DFPT electron–phonon coupling with its ground state, Boltzmann resistivity and Eliashberg equations (8 atoms, 432 k-points, 16-point q-mesh, 5,488-point fine k- and q-mesh): 19 min on 60 vCPUs (Intel Xeon).", "Together these used 19 vCPU-hours."]}}